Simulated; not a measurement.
{"reaction": "RhCp(CO)(thf) → RhCp(thf) + CO", "what": "Loss of CO from carbonyl(cyclopentadienyl)(tetrahydrofuran)rhodium as a neutral molecule, in the gas", "ligands": {"Cp": "cyclopentadienyl", "CO": "carbonyl", "thf": "tetrahydrofuran"}, "about": "Each species is calculated as one uncharged molecule in vacuum, in its lowest form found, whatever its form in a real solid, liquid or vapour. Molecules are chosen to fill series, and some have never been made.", "series": ["Loss of CO from MCp(CO)(thf) as a neutral molecule, in the gas", "Loss of CO from RhCp(CO)Z (Z neutral) as a neutral molecule, in the gas"], "method": {"program": "The DFT code, in Gaussian basis sets, with all electrons and scalar relativity (X2C).", "structures": "Shapes, conformers and spins were searched with the learned potential OrbMol-v2. The lowest few of each spin were then relaxed in PBE0-D3(BJ), which also gave the harmonic vibrations. That used x2c-TZVPPall on C and H, and the energies' basis on other atoms.", "energies": "Single points on those structures, each with a search for lower electronic states, in x2c-TZVPPall (quadruple zeta from K on) with added diffuse functions, and with no counterpoise correction. Open shells are unrestricted, and so is a singlet where that lowers it. Each species has the spin that is lowest in ωB97M-V, which is the main method. ωB97M(2) is a double hybrid. Its second-order term can fail badly for a partly filled d shell, above all in the first row.", "CCSD(T)": "On restricted Hartree–Fock orbitals, in x2c-TZVPPall, plus MP2's change on going to x2c-QZVPPall with added diffuse functions. Hf to Hg instead have cc-pwCVTZ-PP and cc-pwCVQZ-PP, with core potentials. The valence is correlated, with any shells just under it, and the rest is frozen. It isn't extrapolated to a complete basis.", "thermal_terms": "An ideal gas at 1 bar, of rigid rotors with PBE0-D3(BJ)'s unscaled harmonic vibrations. The entropy of modes under about 100 cm⁻¹ is damped by Grimme's formula. Only one conformer counts, so entropies and free energies of floppy molecules are rough. All the methods share these terms, and the spin–orbit shift.", "charges_and_bond_orders": "Intrinsic charges and spin populations come from the DFT code's own form of intrinsic atomic orbitals, and bond orders are Wiberg–Mayer indices in similar orbitals.", "spin_orbit_coupling": "Its shift is that of self-consistent two-component PBE0, in a triple-zeta basis with spin–orbit core potentials on heavy atoms. A light degenerate radical has its first-order lowering instead, and a free F, Cl or Br atom has its hydride's shift plus that lowering (an atom's from the DFT code's built-in PBE atom)."}, "check_against_measurements": "This reaction counts as unchecked, as the check had too few cases like it. On 25 measured binding enthalpies of neutral ligands (mostly CO on transition metals, and amines and ethers on group 13), ωB97M-V is off by a mean of 13 kJ/mol (12%), and misses the marks that were set beforehand.", "check_of_the_search": "Of 139 random reactions that were searched again, with 2.5 times the effort and other random starts, 0 of 263 species and 2 of 32 saddles came out over 4 kJ/mol lower. The largest fall in a barrier was 41 kJ/mol (13%). The reaction enthalpies moved by a mean of 0.1 kJ/mol (0.04%). That leaves out 1 whose repeat hadn't ended.", "doubts": ["Some of these results are doubtful; see the notes after them."], "products_less_reactants": {"enthalpy_at_298_K_kJ_per_mol": {"ωB97M-V": 187.0, "PBE0-D3(BJ)": 218.0, "r²SCAN-D4": 242.0, "ωB97M(2)": 227.2, "CCSD(T)": 214.0}, "agreement": "The 5 values agree on its sign. They span 55 kJ/mol, or 29% of ωB97M-V's.", "its_parts_kJ_per_mol": {"ωB97M-V electronic energy": 196.3, "spin–orbit shift": -0.8, "PBE0-D3(BJ) zero-point energy": -11.7, "heating to 298 K": 3.2}, "PBE0-D3(BJ)_entropy_at_298_K_J_per_mol_K": 167, "ωB97M-V_Gibbs_energy_at_1_bar_kJ_per_mol": {"298 K": 137, "500 K": 102, "700 K": 68}, "D3(BJ)_dispersion's_part_of_PBE0's_value_kJ_per_mol": 7.1}, "the_broken_bond_in_PBE0-D3(BJ)": {"ligand": "CO", "distances_Å": {"Rh–C": 1.81}, "bond_order": 1.24, "relaxed_force_constant_N_per_m": 366, "ligand's_intrinsic_charge_e": -0.21, "ligand's_Bader_charge_e": -0.27, "electronic_energy_to_part_the_unrelaxed_fragments_kJ_per_mol": 257, "their_relaxation_afterwards_kJ_per_mol": {"the rest": -24, "the ligand": -5}}, "ceilings_on_the_rate": {"method": "A rough ceiling, as no path was searched: the equilibrium constant, times the rate at which the two products would rejoin if every collision of hard spheres 5 Å across did so, and at most kT/h. A barrier to rejoining, a change of spin or the need to line up makes the real rate lower, perhaps by powers of ten. It's the forward rate alone, in the high-pressure limit, so a small molecule at a reactor's pressure can be far slower, and a surface far faster. The rates aren't checked against measurements, and an error of 10 kJ/mol changes one 8-fold at 300 °C. The methods share their entropies, whose error can be tenfold too, and isn't in the spread.", "200 °C": {"log10_of_the_rate_per_s": {"ωB97M-V": -1.9, "PBE0-D3(BJ)": -5.3, "r²SCAN-D4": -8.0, "ωB97M(2)": -6.4, "CCSD(T)": -4.9}, "spread_across_methods_in_powers_of_ten": 6.1, "in_ωB97M-V": {"set_by": "the products' parting", "ΔH_kJ_per_mol": 186, "log10_of_the_prefactor_of_exp(−ΔH/RT)_per_s": 18.6}}, "300 °C": {"log10_of_the_rate_per_s": {"ωB97M-V": 1.7, "PBE0-D3(BJ)": -1.2, "r²SCAN-D4": -3.3, "ωB97M(2)": -2.0, "CCSD(T)": -0.8}, "spread_across_methods_in_powers_of_ten": 5.0, "in_ωB97M-V": {"set_by": "the products' parting", "ΔH_kJ_per_mol": 186, "log10_of_the_prefactor_of_exp(−ΔH/RT)_per_s": 18.6}}, "400 °C": {"log10_of_the_rate_per_s": {"ωB97M-V": 4.2, "PBE0-D3(BJ)": 1.8, "r²SCAN-D4": -0.1, "ωB97M(2)": 1.1, "CCSD(T)": 2.1}, "spread_across_methods_in_powers_of_ten": 4.3, "in_ωB97M-V": {"set_by": "the products' parting", "ΔH_kJ_per_mol": 185, "log10_of_the_prefactor_of_exp(−ΔH/RT)_per_s": 18.5}}}, "species": [{"species": "RhCp(CO)(thf)", "name": "carbonyl(cyclopentadienyl)(tetrahydrofuran)rhodium", "formula": "C10H13O2Rh", "spin": "singlet", "spins_tried": ["singlet", "triplet"], "starts_relaxed": {"by the learned potential": 38, "by DFT, until clearly higher": 5}, "in_PBE0-D3(BJ)": {"bonds_to_the_centre": [{"ligand": "Cp", "count": 1, "binds": "by 5 of its 5 possible donor atoms", "distances_Å": {"Rh–C": [2.166, 2.195, 2.278, 2.308, 2.316]}, "sum_of_those_bonds'_orders": 1.2, "ligand's_intrinsic_charge_e": -0.45}, {"ligand": "CO", "count": 1, "distances_Å": {"Rh–C": 1.81}, "bond_order": 1.24, "relaxed_force_constant_N_per_m": 366, "ligand's_intrinsic_charge_e": -0.21}, {"ligand": "thf", "count": 1, "distances_Å": {"Rh–O": 2.154}, "bond_order": 0.24, "relaxed_force_constant_N_per_m": 108, "ligand's_intrinsic_charge_e": 0.15}], "angles_degrees": {"C–Rh–Cp": [137], "C–Rh–O": [93], "Cp–Rh–O": [130]}, "centre's_charge_e": {"intrinsic": 0.5, "Bader": 0.47}, "dipole_moment_D": 4.35, "highest_filled_level_eV": -4.7, "orbital_gap_eV": 3.92, "zero_point_energy_kJ_per_mol": 554.8, "entropy_at_298_K_J_per_mol_K": 494, "strongest_harmonic_infrared_bands_[cm⁻¹,km/mol]": [[772, 84], [952, 75], [1106, 45], [2034, 944], [3049, 35]], "atoms_Å": "Rh 0.000 0.000 0.000; C 1.368 1.295 1.334; C 1.075 0.023 1.880; C -0.341 -0.035 2.168; C -0.919 1.182 1.766; C 0.123 1.952 1.168; H 2.336 1.666 1.042; H 1.792 -0.744 2.130; H -0.848 -0.858 2.647; H -1.957 1.463 1.848; H -0.011 2.920 0.708; C 0.083 -1.699 -0.620; O 0.128 -2.777 -1.030; C -0.344 1.321 -4.190; C -1.836 1.128 -3.850; C -1.819 0.442 -2.489; O -0.554 0.793 -1.924; C 0.387 0.717 -2.999; H -0.060 0.827 -5.118; H -0.107 2.380 -4.291; H -2.345 2.089 -3.793; H -2.356 0.520 -4.589; H -2.586 0.779 -1.795; H -1.876 -0.647 -2.579; H 1.279 1.254 -2.683; H 0.647 -0.333 -3.167"}}, {"species": "RhCp(thf)", "name": "(cyclopentadienyl)(tetrahydrofuran)rhodium", "formula": "C9H13ORh", "spin": "triplet", "⟨S²⟩_in_ωB97M-V": 2.006, "spins_tried": ["singlet", "triplet"], "electronic_energies_of_other_low_spins_over_this_one_kJ_per_mol": {"broken-symmetry singlet (a mixture of spins, with ⟨S²⟩ = 0.93 in ωB97M-V)": {"ωB97M-V": 22.7, "PBE0-D3(BJ)": 25.3, "r²SCAN-D4": 25.0, "ωB97M(2)": 21.7}}, "starts_relaxed": {"by the learned potential": 98, "by DFT, until clearly higher": 6}, "in_PBE0-D3(BJ)": {"bonds_to_the_centre": [{"ligand": "Cp", "count": 1, "binds": "by 5 of its 5 possible donor atoms", "distances_Å": {"Rh–C": [2.183, 2.194, 2.26, 2.282, 2.32]}, "sum_of_those_bonds'_orders": 1.5, "ligand's_intrinsic_charge_e": -0.52}, {"ligand": "thf", "count": 1, "distances_Å": {"Rh–O": 2.211}, "bond_order": 0.23, "relaxed_force_constant_N_per_m": 78, "ligand's_intrinsic_charge_e": 0.11}], "angles_degrees": {"Cp–Rh–O": [147]}, "centre's_charge_e": {"intrinsic": 0.41, "Bader": 0.33}, "centre's_intrinsic_spin_population": 1.51, "dipole_moment_D": 4.43, "highest_filled_level_eV": -4.34, "orbital_gap_eV": 3.45, "zero_point_energy_kJ_per_mol": 529.8, "entropy_at_298_K_J_per_mol_K": 464, "strongest_harmonic_infrared_bands_[cm⁻¹,km/mol]": [[767, 66], [949, 75], [1018, 39], [1087, 44], [3030, 127]], "atoms_Å": "Rh 0.000 0.000 0.000; C -0.206 -2.022 -0.798; C -1.165 -1.181 -1.436; C -0.459 -0.228 -2.224; C 0.929 -0.479 -2.071; C 1.090 -1.581 -1.192; H -0.425 -2.876 -0.177; H -2.238 -1.283 -1.375; H -0.904 0.533 -2.846; H 1.728 0.073 -2.544; H 2.027 -2.025 -0.896; C -0.477 3.587 -0.125; C 0.908 3.400 -0.779; C 1.680 2.576 0.243; O 0.678 1.864 0.977; C -0.359 2.828 1.192; H -1.255 3.147 -0.748; H -0.726 4.634 0.042; H 1.406 4.346 -0.987; H 0.816 2.848 -1.713; H 2.357 1.841 -0.183; H 2.225 3.216 0.947; H -0.045 3.488 2.009; H -1.257 2.290 1.489"}}, {"species": "CO", "name": "carbon monoxide", "formula": "CO", "smiles": "[C-]#[O+]", "spin": "singlet"}], "notes_on_the_results": {"doubts": ["ωB97M-V's reaction energy is 27 kJ/mol below CCSD(T)'s 223 (both electronic), so the main value is unsure."]}, "run_times": ["search over shapes, conformers and spins, with the learned potential OrbMol-v2, 3 runs (2 to 26 atoms): 11 to 226 s each on 4 vCPUs (Intel Xeon).", "PBE0-D3(BJ) relaxations and vibrations, in the DFT code, 2 runs (24 to 26 atoms): 731 to 1,472 s each on 16 vCPUs (AMD EPYC).", "single points in four functionals, with PBE0's charges and bond orders, in the DFT code, 3 runs (24 to 26 atoms): 272 to 483 s each on 16 vCPUs (AMD EPYC).", "PBE0-D3(BJ) relaxations and vibrations, in the DFT code (2 atoms): 6 s on 4 vCPUs (AMD EPYC).", "single points in four functionals, with PBE0's charges and bond orders, in the DFT code (2 atoms): 9 s on 4 vCPUs (AMD EPYC).", "PBE0 single points without and with spin–orbit coupling, in the DFT code, 2 runs (24 to 26 atoms): 45 to 186 s each on 8 vCPUs (AMD EPYC).", "CCSD(T) in a triple-zeta basis, and MP2 in a quadruple-zeta one, in the DFT code (26 atoms): 67 s on one H100.", "CCSD(T) in a triple-zeta basis, and MP2 in a quadruple-zeta one, in the DFT code (24 atoms): 159 s on one H200.", "PBE0 single points without and with spin–orbit coupling, in the DFT code (2 atoms): 3 s on 4 vCPUs (AMD EPYC).", "CCSD(T) in a triple-zeta basis, and MP2 in a quadruple-zeta one, in the DFT code (2 atoms): 3 s on 4 vCPUs (AMD EPYC).", "PBE0-D3(BJ) single points of the two unrelaxed fragments, in the DFT code (24 atoms): 24 s on 8 vCPUs (AMD EPYC)."]}